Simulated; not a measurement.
{"material": "amorphous Sn₀.₈Hf₀.₂O₁.₂₂N₀.₅₂ on GaN", "family": "amorphous insulators on GaN and silicon carbide", "design": {"channel": "GaN", "host": "Sn", "guest": "Hf", "share": 0.2, "nitrogen": 0.3}, "what": "one periodic stack of amorphous Sn₀.₈Hf₀.₂O₁.₂₂N₀.₅₂ and GaN(0001), with two interfaces", "formula": "Ga120Hf9Sn36H18N146O60", "method": "Quenched from the melt with the learned potential PET-MAD, and partly relaxed in r²SCAN with the channel's inner planes held. The barriers use this stack's line-up, HSE06 edges for the channel, and dielectric-dependent PBE0 edges for the vibrating glass. The channel is two mirrored halves, whose backs are capped with hydrogen and face each other across a gap.", "check_against_measurements": {"summary": "Barriers for holes were compared with 18 photoemission values from three groups, mostly of simple oxides on GaN. A change of insulator within one group's values was 0.63 eV off, against 1.03 eV for predicting no change, but among the metal oxides alone it was hardly better than predicting no change. Barriers for electrons failed the same check (1.6 eV off, no better than no change), and oxynitrides, the interface's own dipole and the other properties are unchecked.", "properties": {"barrier for holes": {"bar": "missed, with an error in a change of 0.63 eV, where 0.5 was allowed and predicting no change gives 1.03", "least_change_taken_as_resolved": "0.65 eV"}}, "failed": {"barrier for electrons": "an error in a change of 1.63 eV, against a bar of 0.50 and 1.60 for predicting no change"}}, "caveats": ["By our own rule, a cell is partly crystallised if its cations' strongest Bragg peak is over half a perfect crystal's. Glassy ones have 0.15 to 0.4 of it, and some lie between.", "The hybrid's gaps of these glasses can miss those of real films by about 2 eV either way. Silica's is 9.9 eV against a measured 8.9 (Afanas'ev and Stesmans, 2000), and MgO's barriers on GaN are 2.3 eV for holes and 0.1 for electrons, against a measured 1.2 and 2.8 (Supardan and colleagues, 2019)."], "caution": "Some of these results are doubtful; see the notes after them.", "quench_ps": 13.8, "partly_crystallised": false, "strongest_bragg_peak_of_the_cations": 0.378, "barriers_ev": {"electrons": -0.905, "holes": 0.191}, "r2scan_gap_at_one_k_point_ev": 0.234, "largest_force_left_ev_angstrom": 0.036, "structure_from_learned_potential": {"lattice_angstrom": [[9.567, 5.524, 0.0], [-9.567, 5.524, 0.0], [0.0, 0.0, 47.795]], "sites_fractional": [["Ga", 0.0019, 0.4974, 0.5891], ["Ga", 0.1732, 0.8324, 0.5873], ["Ga", 0.0011, 0.9993, 0.5885], ["Ga", 0.1726, 0.3368, 0.5881], ["Ga", 0.3357, 0.6669, 0.5871], ["Ga", 0.3324, 0.1652, 0.5855], ["Ga", 0.5066, 0.5038, 0.585], ["Ga", 0.6695, 0.8326, 0.5836], ["Ga", 0.5083, 0.0007, 0.5863], ["Ga", 0.6633, 0.3319, 0.5888], ["Ga", 0.8363, 0.667, 0.5865], ["Ga", 0.8416, 0.1696, 0.588], ["N", 0.1677, 0.6635, 0.5738], ["N", 0.3394, 0.0009, 0.5736], ["N", 0.1653, 0.1675, 0.574], ["N", 0.3363, 0.5006, 0.574], ["N", 0.5011, 0.8309, 0.5725], ["N", 0.4999, 0.3326, 0.5734], ["N", 0.6719, 0.6651, 0.5715], ["N", 0.8389, 0.0041, 0.5736], ["N", 0.6741, 0.1702, 0.5745], ["N", 0.8332, 0.4966, 0.5743], ["N", 0.005, 0.8357, 0.5745], ["N", 0.0067, 0.3349, 0.5741], ["Ga", 0.1661, 0.6656, 0.5331], ["Ga", 0.334, 0.9997, 0.5328], ["Ga", 0.1659, 0.1669, 0.533], ["Ga", 0.3331, 0.4999, 0.5328], ["Ga", 0.4995, 0.8327, 0.5322], ["Ga", 0.5007, 0.3331, 0.5327], ["Ga", 0.6677, 0.666, 0.5316], ["Ga", 0.8352, 0.0018, 0.5327], ["Ga", 0.6682, 0.1678, 0.5333], ["Ga", 0.8333, 0.4991, 0.5335], ["Ga", 0.0006, 0.8339, 0.5332], ["Ga", 0.001, 0.334, 0.5333], ["N", 0.0, 0.5, 0.5193], ["N", 0.1667, 0.8333, 0.5193], ["N", 0.0, 0.0, 0.5193], ["N", 0.1667, 0.3333, 0.5193], ["N", 0.3333, 0.6667, 0.5193], ["N", 0.3333, 0.1667, 0.5193], ["N", 0.5, 0.5, 0.5193], ["N", 0.6667, 0.8333, 0.5193], ["N", 0.5, 0.0, 0.5193], ["N", 0.6667, 0.3333, 0.5193], ["N", 0.8333, 0.6667, 0.5193], ["N", 0.8333, 0.1667, 0.5193], ["Ga", 0.0, 0.5, 0.4784], ["Ga", 0.1667, 0.8333, 0.4784], ["Ga", 0.0, 0.0, 0.4784], ["Ga", 0.1667, 0.3333, 0.4784], ["Ga", 0.3333, 0.6667, 0.4784], ["Ga", 0.3333, 0.1667, 0.4784], ["Ga", 0.5, 0.5, 0.4784], ["Ga", 0.6667, 0.8333, 0.4784], ["Ga", 0.5, 0.0, 0.4784], ["Ga", 0.6667, 0.3333, 0.4784], ["Ga", 0.8333, 0.6667, 0.4784], ["Ga", 0.8333, 0.1667, 0.4784], ["N", 0.1667, 0.6667, 0.465], ["N", 0.3333, 1.0, 0.465], ["N", 0.1667, 0.1667, 0.465], ["N", 0.3333, 0.5, 0.465], ["N", 0.5, 0.8333, 0.465], ["N", 0.5, 0.3333, 0.465], ["N", 0.6667, 0.6667, 0.465], ["N", 0.8333, 1.0, 0.465], ["N", 0.6667, 0.1667, 0.465], ["N", 0.8333, 0.5, 0.465], ["N", 0.0, 0.8333, 0.465], ["N", 1.0, 0.3333, 0.465], ["Ga", 0.1667, 0.6667, 0.424], ["Ga", 0.3333, 1.0, 0.424], ["Ga", 0.1667, 0.1667, 0.424], ["Ga", 0.3333, 0.5, 0.424], ["Ga", 0.5, 0.8333, 0.424], ["Ga", 0.5, 0.3333, 0.424], ["Ga", 0.6667, 0.6667, 0.424], ["Ga", 0.8333, 1.0, 0.424], ["Ga", 0.6667, 0.1667, 0.424], ["Ga", 0.8333, 0.5, 0.424], ["Ga", 0.0, 0.8333, 0.424], ["Ga", 1.0, 0.3333, 0.424], ["N", 0.0, 0.5, 0.4106], ["N", 0.1667, 0.8333, 0.4106], ["N", 0.0, 0.0, 0.4106], ["N", 0.1667, 0.3333, 0.4106], ["N", 0.3333, 0.6667, 0.4106], ["N", 0.3333, 0.1667, 0.4106], ["N", 0.5, 0.5, 0.4106], ["N", 0.6667, 0.8333, 0.4106], ["N", 0.5, 0.0, 0.4106], ["N", 0.6667, 0.3333, 0.4106], ["N", 0.8333, 0.6667, 0.4106], ["N", 0.8333, 0.1667, 0.4106], ["Ga", 0.0, 0.5, 0.3697], ["Ga", 0.1667, 0.8333, 0.3697], ["Ga", 0.0, 0.0, 0.3697], ["Ga", 0.1667, 0.3333, 0.3697], ["Ga", 0.3333, 0.6667, 0.3697], ["Ga", 0.3333, 0.1667, 0.3697], ["Ga", 0.5, 0.5, 0.3697], ["Ga", 0.6667, 0.8333, 0.3697], ["Ga", 0.5, 0.0, 0.3697], ["Ga", 0.6667, 0.3333, 0.3697], ["Ga", 0.8333, 0.6667, 0.3697], ["Ga", 0.8333, 0.1667, 0.3697], ["N", 0.1667, 0.6667, 0.3563], ["N", 0.3333, 1.0, 0.3563], ["N", 0.1667, 0.1667, 0.3563], ["N", 0.3333, 0.5, 0.3563], ["N", 0.5, 0.8333, 0.3563], ["N", 0.5, 0.3333, 0.3563], ["N", 0.6667, 0.6667, 0.3563], ["N", 0.8333, 1.0, 0.3563], ["N", 0.6667, 0.1667, 0.3563], ["N", 0.8333, 0.5, 0.3563], ["N", 0.0, 0.8333, 0.3563], ["N", 1.0, 0.3333, 0.3563], ["H", 0.3333, 1.0, 0.3349], ["H", 0.1667, 0.1667, 0.3349], ["H", 0.3333, 0.5, 0.3349], ["H", 0.5, 0.8333, 0.3349], ["H", 0.6667, 0.6667, 0.3349], ["H", 0.6667, 0.1667, 0.3349], ["H", 0.8333, 0.5, 0.3349], ["H", 0.0, 0.8333, 0.3349], ["H", 1.0, 0.3333, 0.3349], ["Ga", 0.0032, 0.5027, 0.0003], ["Ga", 0.168, 0.8347, 0.9982], ["Ga", 0.0002, 0.0054, 0.0028], ["Ga", 0.1659, 0.3349, 0.9984], ["Ga", 0.3358, 0.6657, 0.9999], ["Ga", 0.331, 0.167, 0.9999], ["Ga", 0.5025, 0.5014, 0.9995], ["Ga", 0.6712, 0.8377, 0.0003], ["Ga", 0.499, 0.9958, 0.0011], ["Ga", 0.666, 0.3319, 0.9999], ["Ga", 0.8344, 0.6714, 0.9993], ["Ga", 0.8325, 0.1698, 0.0007], ["N", 0.1697, 0.6689, 0.0129], ["N", 0.3323, 0.9998, 0.0133], ["N", 0.1682, 0.1714, 0.0141], ["N", 0.3335, 0.4996, 0.0131], ["N", 0.5012, 0.8308, 0.0136], ["N", 0.5017, 0.3335, 0.0136], ["N", 0.6688, 0.6698, 0.0133], ["N", 0.8321, 0.0044, 0.0145], ["N", 0.6652, 0.1665, 0.0138], ["N", 0.8334, 0.5018, 0.012], ["N", 0.0015, 0.8352, 0.0132], ["N", 0.0008, 0.3353, 0.0133], ["Ga", 0.1676, 0.6675, 0.0539], ["Ga", 0.3327, 0.9999, 0.054], ["Ga", 0.1677, 0.1682, 0.0545], ["Ga", 0.3332, 0.4996, 0.0538], ["Ga", 0.5001, 0.8327, 0.0544], ["Ga", 0.5002, 0.3332, 0.0541], ["Ga", 0.6668, 0.6669, 0.0541], ["Ga", 0.8327, 0.0005, 0.0549], ["Ga", 0.6665, 0.1667, 0.0544], ["Ga", 0.8332, 0.5002, 0.0538], ["Ga", 0.0006, 0.8331, 0.0541], ["Ga", 0.0008, 0.3335, 0.0541], ["N", 0.0, 0.5, 0.0677], ["N", 0.1667, 0.8333, 0.0677], ["N", 0.0, 0.0, 0.0677], ["N", 0.1667, 0.3333, 0.0677], ["N", 0.3333, 0.6667, 0.0677], ["N", 0.3333, 0.1667, 0.0677], ["N", 0.5, 0.5, 0.0677], ["N", 0.6667, 0.8333, 0.0677], ["N", 0.5, 0.0, 0.0677], ["N", 0.6667, 0.3333, 0.0677], ["N", 0.8333, 0.6667, 0.0677], ["N", 0.8333, 0.1667, 0.0677], ["Ga", 0.0, 0.5, 0.1087], ["Ga", 0.1667, 0.8333, 0.1087], ["Ga", 0.0, 0.0, 0.1087], ["Ga", 0.1667, 0.3333, 0.1087], ["Ga", 0.3333, 0.6667, 0.1087], ["Ga", 0.3333, 0.1667, 0.1087], ["Ga", 0.5, 0.5, 0.1087], ["Ga", 0.6667, 0.8333, 0.1087], ["Ga", 0.5, 0.0, 0.1087], ["Ga", 0.6667, 0.3333, 0.1087], ["Ga", 0.8333, 0.6667, 0.1087], ["Ga", 0.8333, 0.1667, 0.1087], ["N", 0.1667, 0.6667, 0.1221], ["N", 0.3333, 1.0, 0.1221], ["N", 0.1667, 0.1667, 0.1221], ["N", 0.3333, 0.5, 0.1221], ["N", 0.5, 0.8333, 0.1221], ["N", 0.5, 0.3333, 0.1221], ["N", 0.6667, 0.6667, 0.1221], ["N", 0.8333, 1.0, 0.1221], ["N", 0.6667, 0.1667, 0.1221], ["N", 0.8333, 0.5, 0.1221], ["N", 0.0, 0.8333, 0.1221], ["N", 1.0, 0.3333, 0.1221], ["Ga", 0.1667, 0.6667, 0.163], ["Ga", 0.3333, 1.0, 0.163], ["Ga", 0.1667, 0.1667, 0.163], ["Ga", 0.3333, 0.5, 0.163], ["Ga", 0.5, 0.8333, 0.163], ["Ga", 0.5, 0.3333, 0.163], ["Ga", 0.6667, 0.6667, 0.163], ["Ga", 0.8333, 1.0, 0.163], ["Ga", 0.6667, 0.1667, 0.163], ["Ga", 0.8333, 0.5, 0.163], ["Ga", 0.0, 0.8333, 0.163], ["Ga", 1.0, 0.3333, 0.163], ["N", 0.0, 0.5, 0.1764], ["N", 0.1667, 0.8333, 0.1764], ["N", 0.0, 0.0, 0.1764], ["N", 0.1667, 0.3333, 0.1764], ["N", 0.3333, 0.6667, 0.1764], ["N", 0.3333, 0.1667, 0.1764], ["N", 0.5, 0.5, 0.1764], ["N", 0.6667, 0.8333, 0.1764], ["N", 0.5, 0.0, 0.1764], ["N", 0.6667, 0.3333, 0.1764], ["N", 0.8333, 0.6667, 0.1764], ["N", 0.8333, 0.1667, 0.1764], ["Ga", 0.0, 0.5, 0.2174], ["Ga", 0.1667, 0.8333, 0.2174], ["Ga", 0.0, 0.0, 0.2174], ["Ga", 0.1667, 0.3333, 0.2174], ["Ga", 0.3333, 0.6667, 0.2174], ["Ga", 0.3333, 0.1667, 0.2174], ["Ga", 0.5, 0.5, 0.2174], ["Ga", 0.6667, 0.8333, 0.2174], ["Ga", 0.5, 0.0, 0.2174], ["Ga", 0.6667, 0.3333, 0.2174], ["Ga", 0.8333, 0.6667, 0.2174], ["Ga", 0.8333, 0.1667, 0.2174], ["N", 0.1667, 0.6667, 0.2308], ["N", 0.3333, 1.0, 0.2308], ["N", 0.1667, 0.1667, 0.2308], ["N", 0.3333, 0.5, 0.2308], ["N", 0.5, 0.8333, 0.2308], ["N", 0.5, 0.3333, 0.2308], ["N", 0.6667, 0.6667, 0.2308], ["N", 0.8333, 1.0, 0.2308], ["N", 0.6667, 0.1667, 0.2308], ["N", 0.8333, 0.5, 0.2308], ["N", 0.0, 0.8333, 0.2308], ["N", 1.0, 0.3333, 0.2308], ["H", 0.3333, 1.0, 0.2521], ["H", 0.1667, 0.1667, 0.2521], ["H", 0.3333, 0.5, 0.2521], ["H", 0.5, 0.8333, 0.2521], ["H", 0.6667, 0.6667, 0.2521], ["H", 0.6667, 0.1667, 0.2521], ["H", 0.8333, 0.5, 0.2521], ["H", 0.0, 0.8333, 0.2521], ["H", 1.0, 0.3333, 0.2521], ["O", 0.5389, 0.8031, 0.6664], ["N", 0.6788, 0.5761, 0.8035], ["Hf", 0.5211, 0.986, 0.8884], ["Sn", 0.4718, 0.7471, 0.7087], ["N", 0.4868, 0.4428, 0.6733], ["O", 0.1899, 0.426, 0.7529], ["Sn", 0.7063, 0.1663, 0.779], ["N", 0.1152, 0.7166, 0.7792], ["N", 0.084, 0.8021, 0.6793], ["O", 0.3406, 0.6771, 0.96], ["O", 0.9627, 0.3236, 0.8511], ["O", 0.3901, 0.043, 0.6604], ["Hf", 0.0688, 0.8739, 0.7745], ["Sn", 0.5205, 0.7817, 0.9348], ["O", 0.8993, 0.7666, 0.8596], ["N", 0.9804, 0.6456, 0.792], ["O", 0.9763, 0.9144, 0.8057], ["N", 0.1546, 0.8258, 0.9583], ["Sn", 0.1714, 0.9737, 0.6508], ["N", 0.6087, 0.6848, 0.9106], ["Sn", 0.0065, 0.8614, 0.9416], ["Sn", 0.8114, 0.3225, 0.6463], ["O", 0.9413, 0.9962, 0.7189], ["O", 0.1084, 0.1149, 0.7594], ["Sn", 0.1825, 0.6812, 0.9371], ["O", 0.4702, 0.3943, 0.909], ["Sn", 0.9416, 0.6088, 0.8838], ["N", 0.6923, 0.4476, 0.7356], ["O", 0.5169, 0.5178, 0.624], ["O", 0.7581, 0.3567, 0.7981], ["Sn", 0.6892, 0.5588, 0.6532], ["O", 0.3978, 0.7129, 0.7991], ["Sn", 0.953, 0.4786, 0.8238], ["Sn", 0.043, 0.2604, 0.7784], ["O", 0.4954, 0.9837, 0.9625], ["O", 0.2686, 0.4885, 0.8777], ["O", 0.2087, 0.2957, 0.8022], ["N", 0.1946, 0.1427, 0.6756], ["O", 0.6789, 0.9102, 0.7191], ["Sn", 0.8475, 0.042, 0.9369], ["O", 0.6586, 0.0349, 0.8561], ["O", 0.537, 0.0265, 0.8052], ["Sn", 0.8468, 0.1073, 0.8397], ["O", 0.2126, 0.2397, 0.9], ["N", 0.9302, 0.9436, 0.9129], ["O", 0.0178, 0.0123, 0.6287], ["O", 0.6561, 0.9809, 0.9156], ["Hf", 0.2593, 0.6711, 0.8732], ["Sn", 0.813, 0.7601, 0.8225], ["N", 0.7508, 0.2202, 0.6929], ["N", 0.3275, 0.165, 0.9601], ["O", 0.3053, 0.6969, 0.7376], ["O", 0.8315, 0.6903, 0.9598], ["O", 0.8508, 0.6616, 0.6256], ["O", 0.9811, 0.0057, 0.9649], ["N", 0.8241, 0.4957, 0.6707], ["O", 0.3468, 0.2781, 0.7374], ["N", 0.0855, 0.5492, 0.9023], ["Hf", 0.5246, 0.8494, 0.8262], ["O", 0.0889, 0.6371, 0.8497], ["O", 0.1762, 0.9381, 0.7344], ["N", 0.9962, 0.4816, 0.6287], ["O", 0.3457, 0.6683, 0.6265], ["Sn", 0.4804, 0.1363, 0.9456], ["N", 0.3071, 0.5797, 0.6863], ["O", 0.5158, 0.2074, 0.8497], ["O", 0.7098, 0.8077, 0.6186], ["O", 0.8074, 0.4807, 0.8495], ["Sn", 0.789, 0.5545, 0.7706], ["Sn", 0.2291, 0.614, 0.7756], ["Sn", 0.304, 0.2237, 0.7791], ["O", 0.0711, 0.8079, 0.9002], ["O", 0.5358, 0.9789, 0.6236], ["Sn", 0.8302, 0.4309, 0.7096], ["O", 0.4886, 0.4207, 0.8555], ["Sn", 0.7791, 0.7894, 0.7188], ["O", 0.9216, 0.2434, 0.9127], ["O", 0.0488, 0.2765, 0.6956], ["N", 0.5012, 0.5032, 0.9606], ["N", 0.6343, 0.3151, 0.6292], ["O", 0.9976, 0.1131, 0.8632], ["N", 0.4731, 0.1276, 0.9038], ["O", 0.8854, 0.2299, 0.7477], ["N", 0.0344, 0.5569, 0.7214], ["O", 0.8737, 0.7545, 0.7514], ["O", 0.502, 0.2435, 0.6967], ["Sn", 0.0391, 0.9562, 0.8778], ["O", 0.0752, 0.4493, 0.7974], ["Sn", 0.6636, 0.5535, 0.934], ["Sn", 0.0126, 0.6523, 0.648], ["N", 0.792, 0.4895, 0.9136], ["Sn", 0.6195, 0.3974, 0.8276], ["Hf", 0.3905, 0.2274, 0.8811], ["O", 0.8753, 0.1889, 0.6275], ["Sn", 0.3687, 0.5243, 0.6498], ["N", 0.4009, 0.8869, 0.6983], ["Hf", 0.4537, 0.2456, 0.6532], ["Sn", 0.7372, 0.8737, 0.6554], ["Sn", 0.1538, 0.468, 0.7137], ["Hf", 0.3933, 0.8605, 0.649], ["O", 0.1971, 0.3528, 0.6298], ["O", 0.6694, 0.3112, 0.9594], ["N", 0.3698, 0.7925, 0.9076], ["N", 0.1904, 0.8258, 0.6267], ["Sn", 0.326, 0.3332, 0.9427], ["O", 0.3797, 0.8893, 0.8503], ["O", 0.4598, 0.7084, 0.8578], ["Sn", 0.0508, 0.1857, 0.6525], ["N", 0.7715, 0.74, 0.6778], ["O", 0.7195, 0.8731, 0.8283], ["O", 0.6845, 0.8672, 0.9615], ["Sn", 0.8617, 0.3673, 0.9363], ["Hf", 0.0789, 0.3112, 0.8854], ["Sn", 0.4798, 0.5611, 0.8806], ["O", 0.0147, 0.5067, 0.9611], ["O", 0.8338, 0.185, 0.9616], ["Sn", 0.156, 0.0995, 0.7177], ["O", 0.1661, 0.336, 0.9596], ["N", 0.855, 0.1394, 0.7985], ["Sn", 0.8515, 0.1186, 0.7113], ["O", 0.5736, 0.1099, 0.7483], ["O", 0.3071, 0.1606, 0.6239], ["O", 0.5642, 0.6341, 0.7262], ["O", 0.4718, 0.2557, 0.8007], ["O", 0.8624, 0.057, 0.6712], ["Hf", 0.384, 0.05, 0.8248], ["Sn", 0.1831, 0.7781, 0.713], ["Sn", 0.516, 0.4248, 0.7156], ["O", 0.236, 0.0559, 0.8587], ["O", 0.2554, 0.0246, 0.7924], ["Sn", 0.5396, 0.0931, 0.7074]]}, "structure_after_r2scan": {"lattice_angstrom": [[9.567, 5.524, 0.0], [-9.567, 5.524, 0.0], [0.0, 0.0, 47.795]], "sites_fractional": [["Ga", 0.9978, 0.4945, 0.5892], ["Ga", 0.169, 0.8301, 0.5872], ["Ga", 0.9968, 0.9971, 0.5879], ["Ga", 0.1689, 0.3341, 0.5883], ["Ga", 0.3307, 0.6641, 0.5868], ["Ga", 0.3285, 0.1631, 0.5852], ["Ga", 0.5029, 0.5035, 0.5853], ["Ga", 0.6668, 0.8318, 0.5834], ["Ga", 0.5041, 0.9979, 0.5868], ["Ga", 0.6585, 0.3307, 0.5889], ["Ga", 0.832, 0.6652, 0.5868], ["Ga", 0.8383, 0.1679, 0.5876], ["N", 0.1635, 0.6613, 0.5736], ["N", 0.3364, 0.999, 0.5736], ["N", 0.1622, 0.1658, 0.5737], ["N", 0.3327, 0.4986, 0.574], ["N", 0.4977, 0.8289, 0.5727], ["N", 0.496, 0.3319, 0.5735], ["N", 0.6687, 0.664, 0.5715], ["N", 0.8359, 0.0033, 0.573], ["N", 0.6698, 0.1682, 0.5749], ["N", 0.8294, 0.4951, 0.5744], ["N", 0.001, 0.8331, 0.5744], ["N", 0.0039, 0.3333, 0.574], ["Ga", 0.1656, 0.6654, 0.533], ["Ga", 0.3337, 0.9995, 0.5328], ["Ga", 0.1654, 0.1669, 0.5329], ["Ga", 0.3327, 0.4996, 0.5328], ["Ga", 0.4991, 0.8326, 0.5323], ["Ga", 0.5003, 0.3333, 0.5327], ["Ga", 0.6675, 0.6659, 0.5317], ["Ga", 0.8349, 0.0017, 0.5325], ["Ga", 0.6676, 0.1675, 0.5334], ["Ga", 0.8329, 0.499, 0.5336], ["Ga", 1.0, 0.8334, 0.5332], ["Ga", 0.0009, 0.3339, 0.5332], ["N", 0.0, 0.5, 0.5193], ["N", 0.1667, 0.8333, 0.5193], ["N", 0.0, 0.0, 0.5193], ["N", 0.1667, 0.3333, 0.5193], ["N", 0.3333, 0.6667, 0.5193], ["N", 0.3333, 0.1667, 0.5193], ["N", 0.5, 0.5, 0.5193], ["N", 0.6667, 0.8333, 0.5193], ["N", 0.5, 0.0, 0.5193], ["N", 0.6667, 0.3333, 0.5193], ["N", 0.8333, 0.6667, 0.5193], ["N", 0.8333, 0.1667, 0.5193], ["Ga", 0.0, 0.5, 0.4784], ["Ga", 0.1667, 0.8333, 0.4784], ["Ga", 0.0, 0.0, 0.4784], ["Ga", 0.1667, 0.3333, 0.4784], ["Ga", 0.3333, 0.6667, 0.4784], ["Ga", 0.3333, 0.1667, 0.4784], ["Ga", 0.5, 0.5, 0.4784], ["Ga", 0.6667, 0.8333, 0.4784], ["Ga", 0.5, 0.0, 0.4784], ["Ga", 0.6667, 0.3333, 0.4784], ["Ga", 0.8333, 0.6667, 0.4784], ["Ga", 0.8333, 0.1667, 0.4784], ["N", 0.1667, 0.6667, 0.465], ["N", 0.3333, 1.0, 0.465], ["N", 0.1667, 0.1667, 0.465], ["N", 0.3333, 0.5, 0.465], ["N", 0.5, 0.8333, 0.465], ["N", 0.5, 0.3333, 0.465], ["N", 0.6667, 0.6667, 0.465], ["N", 0.8333, 1.0, 0.465], ["N", 0.6667, 0.1667, 0.465], ["N", 0.8333, 0.5, 0.465], ["N", 0.0, 0.8333, 0.465], ["N", 1.0, 0.3333, 0.465], ["Ga", 0.1667, 0.6667, 0.424], ["Ga", 0.3333, 1.0, 0.424], ["Ga", 0.1667, 0.1667, 0.424], ["Ga", 0.3333, 0.5, 0.424], ["Ga", 0.5, 0.8333, 0.424], ["Ga", 0.5, 0.3333, 0.424], ["Ga", 0.6667, 0.6667, 0.424], ["Ga", 0.8333, 1.0, 0.424], ["Ga", 0.6667, 0.1667, 0.424], ["Ga", 0.8333, 0.5, 0.424], ["Ga", 0.0, 0.8333, 0.424], ["Ga", 1.0, 0.3333, 0.424], ["N", 0.0, 0.5, 0.4106], ["N", 0.1667, 0.8333, 0.4106], ["N", 0.0, 0.0, 0.4106], ["N", 0.1667, 0.3333, 0.4106], ["N", 0.3333, 0.6667, 0.4106], ["N", 0.3333, 0.1667, 0.4106], ["N", 0.5, 0.5, 0.4106], ["N", 0.6667, 0.8333, 0.4106], ["N", 0.5, 0.0, 0.4106], ["N", 0.6667, 0.3333, 0.4106], ["N", 0.8333, 0.6667, 0.4106], ["N", 0.8333, 0.1667, 0.4106], ["Ga", 0.0, 0.5, 0.3697], ["Ga", 0.1667, 0.8333, 0.3697], ["Ga", 0.0, 0.0, 0.3697], ["Ga", 0.1667, 0.3333, 0.3697], ["Ga", 0.3333, 0.6667, 0.3697], ["Ga", 0.3333, 0.1667, 0.3697], ["Ga", 0.5, 0.5, 0.3697], ["Ga", 0.6667, 0.8333, 0.3697], ["Ga", 0.5, 0.0, 0.3697], ["Ga", 0.6667, 0.3333, 0.3697], ["Ga", 0.8333, 0.6667, 0.3697], ["Ga", 0.8333, 0.1667, 0.3697], ["N", 0.1667, 0.6667, 0.3563], ["N", 0.3333, 1.0, 0.3563], ["N", 0.1667, 0.1667, 0.3563], ["N", 0.3333, 0.5, 0.3563], ["N", 0.5, 0.8333, 0.3563], ["N", 0.5, 0.3333, 0.3563], ["N", 0.6667, 0.6667, 0.3563], ["N", 0.8333, 1.0, 0.3563], ["N", 0.6667, 0.1667, 0.3563], ["N", 0.8333, 0.5, 0.3563], ["N", 0.0, 0.8333, 0.3563], ["N", 1.0, 0.3333, 0.3563], ["H", 0.3333, 1.0, 0.3349], ["H", 0.1667, 0.1667, 0.3349], ["H", 0.3333, 0.5, 0.3349], ["H", 0.5, 0.8333, 0.3349], ["H", 0.6667, 0.6667, 0.3349], ["H", 0.6667, 0.1667, 0.3349], ["H", 0.8333, 0.5, 0.3349], ["H", 0.0, 0.8333, 0.3349], ["H", 1.0, 0.3333, 0.3349], ["Ga", 0.0013, 0.5023, 0.0006], ["Ga", 0.1667, 0.8356, 0.9984], ["Ga", 0.9994, 0.0063, 0.0021], ["Ga", 0.1644, 0.335, 0.9997], ["Ga", 0.3343, 0.6658, 0.0001], ["Ga", 0.3314, 0.1651, 0.001], ["Ga", 0.5055, 0.5034, 0.0009], ["Ga", 0.6693, 0.8375, 1.0], ["Ga", 0.4987, 0.9959, 0.0011], ["Ga", 0.6661, 0.3318, 0.9993], ["Ga", 0.8346, 0.672, 0.9998], ["Ga", 0.832, 0.17, 0.9994], ["N", 0.1685, 0.6691, 0.0129], ["N", 0.3322, 0.9984, 0.0138], ["N", 0.1676, 0.1708, 0.0142], ["N", 0.3343, 0.5004, 0.0134], ["N", 0.5004, 0.8308, 0.0136], ["N", 0.5024, 0.3335, 0.0139], ["N", 0.6702, 0.6723, 0.0137], ["N", 0.8311, 0.0046, 0.0139], ["N", 0.6656, 0.1666, 0.0135], ["N", 0.8323, 0.502, 0.0122], ["N", 0.001, 0.8368, 0.0133], ["N", 0.9988, 0.3348, 0.0133], ["Ga", 0.1673, 0.6676, 0.054], ["Ga", 0.3328, 0.9995, 0.0543], ["Ga", 0.1673, 0.1678, 0.0546], ["Ga", 0.3333, 0.4999, 0.0541], ["Ga", 0.5001, 0.8328, 0.0544], ["Ga", 0.5006, 0.3332, 0.0543], ["Ga", 0.6673, 0.6677, 0.0544], ["Ga", 0.8325, 0.0008, 0.0545], ["Ga", 0.6667, 0.1669, 0.0542], ["Ga", 0.8327, 0.5001, 0.0538], ["Ga", 0.0005, 0.8336, 0.0541], ["Ga", 1.0, 0.3331, 0.0542], ["N", 0.0, 0.5, 0.0677], ["N", 0.1667, 0.8333, 0.0677], ["N", 0.0, 0.0, 0.0677], ["N", 0.1667, 0.3333, 0.0677], ["N", 0.3333, 0.6667, 0.0677], ["N", 0.3333, 0.1667, 0.0677], ["N", 0.5, 0.5, 0.0677], ["N", 0.6667, 0.8333, 0.0677], ["N", 0.5, 0.0, 0.0677], ["N", 0.6667, 0.3333, 0.0677], ["N", 0.8333, 0.6667, 0.0677], ["N", 0.8333, 0.1667, 0.0677], ["Ga", 0.0, 0.5, 0.1087], ["Ga", 0.1667, 0.8333, 0.1087], ["Ga", 0.0, 0.0, 0.1087], ["Ga", 0.1667, 0.3333, 0.1087], ["Ga", 0.3333, 0.6667, 0.1087], ["Ga", 0.3333, 0.1667, 0.1087], ["Ga", 0.5, 0.5, 0.1087], ["Ga", 0.6667, 0.8333, 0.1087], ["Ga", 0.5, 0.0, 0.1087], ["Ga", 0.6667, 0.3333, 0.1087], ["Ga", 0.8333, 0.6667, 0.1087], ["Ga", 0.8333, 0.1667, 0.1087], ["N", 0.1667, 0.6667, 0.1221], ["N", 0.3333, 1.0, 0.1221], ["N", 0.1667, 0.1667, 0.1221], ["N", 0.3333, 0.5, 0.1221], ["N", 0.5, 0.8333, 0.1221], ["N", 0.5, 0.3333, 0.1221], ["N", 0.6667, 0.6667, 0.1221], ["N", 0.8333, 1.0, 0.1221], ["N", 0.6667, 0.1667, 0.1221], ["N", 0.8333, 0.5, 0.1221], ["N", 0.0, 0.8333, 0.1221], ["N", 1.0, 0.3333, 0.1221], ["Ga", 0.1667, 0.6667, 0.163], ["Ga", 0.3333, 1.0, 0.163], ["Ga", 0.1667, 0.1667, 0.163], ["Ga", 0.3333, 0.5, 0.163], ["Ga", 0.5, 0.8333, 0.163], ["Ga", 0.5, 0.3333, 0.163], ["Ga", 0.6667, 0.6667, 0.163], ["Ga", 0.8333, 1.0, 0.163], ["Ga", 0.6667, 0.1667, 0.163], ["Ga", 0.8333, 0.5, 0.163], ["Ga", 0.0, 0.8333, 0.163], ["Ga", 1.0, 0.3333, 0.163], ["N", 0.0, 0.5, 0.1764], ["N", 0.1667, 0.8333, 0.1764], ["N", 0.0, 0.0, 0.1764], ["N", 0.1667, 0.3333, 0.1764], ["N", 0.3333, 0.6667, 0.1764], ["N", 0.3333, 0.1667, 0.1764], ["N", 0.5, 0.5, 0.1764], ["N", 0.6667, 0.8333, 0.1764], ["N", 0.5, 0.0, 0.1764], ["N", 0.6667, 0.3333, 0.1764], ["N", 0.8333, 0.6667, 0.1764], ["N", 0.8333, 0.1667, 0.1764], ["Ga", 0.0, 0.5, 0.2174], ["Ga", 0.1667, 0.8333, 0.2174], ["Ga", 0.0, 0.0, 0.2174], ["Ga", 0.1667, 0.3333, 0.2174], ["Ga", 0.3333, 0.6667, 0.2174], ["Ga", 0.3333, 0.1667, 0.2174], ["Ga", 0.5, 0.5, 0.2174], ["Ga", 0.6667, 0.8333, 0.2174], ["Ga", 0.5, 0.0, 0.2174], ["Ga", 0.6667, 0.3333, 0.2174], ["Ga", 0.8333, 0.6667, 0.2174], ["Ga", 0.8333, 0.1667, 0.2174], ["N", 0.1667, 0.6667, 0.2308], ["N", 0.3333, 1.0, 0.2308], ["N", 0.1667, 0.1667, 0.2308], ["N", 0.3333, 0.5, 0.2308], ["N", 0.5, 0.8333, 0.2308], ["N", 0.5, 0.3333, 0.2308], ["N", 0.6667, 0.6667, 0.2308], ["N", 0.8333, 1.0, 0.2308], ["N", 0.6667, 0.1667, 0.2308], ["N", 0.8333, 0.5, 0.2308], ["N", 0.0, 0.8333, 0.2308], ["N", 1.0, 0.3333, 0.2308], ["H", 0.3333, 1.0, 0.2521], ["H", 0.1667, 0.1667, 0.2521], ["H", 0.3333, 0.5, 0.2521], ["H", 0.5, 0.8333, 0.2521], ["H", 0.6667, 0.6667, 0.2521], ["H", 0.6667, 0.1667, 0.2521], ["H", 0.8333, 0.5, 0.2521], ["H", 0.0, 0.8333, 0.2521], ["H", 1.0, 0.3333, 0.2521], ["O", 0.5116, 0.7726, 0.666], ["N", 0.6513, 0.5497, 0.8044], ["Hf", 0.499, 0.9704, 0.887], ["Sn", 0.4474, 0.7307, 0.7097], ["N", 0.4682, 0.4319, 0.6729], ["O", 0.1683, 0.4123, 0.752], ["Sn", 0.6704, 0.1383, 0.7783], ["N", 0.0846, 0.7016, 0.7827], ["N", 0.0722, 0.7933, 0.6789], ["O", 0.3352, 0.6755, 0.9604], ["O", 0.9292, 0.2862, 0.8477], ["O", 0.3764, 0.0343, 0.6612], ["Hf", 0.0424, 0.8605, 0.7747], ["Sn", 0.5097, 0.7737, 0.9339], ["O", 0.8828, 0.752, 0.8598], ["N", 0.9489, 0.6246, 0.7947], ["O", 0.949, 0.8961, 0.8064], ["N", 0.1501, 0.8294, 0.9587], ["Sn", 0.1574, 0.9662, 0.6505], ["N", 0.5825, 0.6634, 0.9095], ["Sn", 0.0028, 0.8638, 0.9412], ["Sn", 0.7989, 0.3143, 0.6467], ["O", 0.9192, 0.9798, 0.7175], ["O", 0.0817, 0.0909, 0.7594], ["Sn", 0.177, 0.6851, 0.9376], ["O", 0.4038, 0.3589, 0.9083], ["Sn", 0.9233, 0.607, 0.8827], ["N", 0.6702, 0.4406, 0.7345], ["O", 0.5124, 0.5241, 0.6241], ["O", 0.7254, 0.3208, 0.8012], ["Sn", 0.6744, 0.5427, 0.6534], ["O", 0.3555, 0.6772, 0.7994], ["Sn", 0.9214, 0.449, 0.8239], ["Sn", 0.0147, 0.2401, 0.7763], ["O", 0.4919, 0.9832, 0.9627], ["O", 0.2291, 0.4536, 0.8793], ["O", 0.1741, 0.272, 0.8021], ["N", 0.1741, 0.1304, 0.6755], ["O", 0.6563, 0.8944, 0.719], ["Sn", 0.8349, 0.034, 0.9358], ["O", 0.6295, 0.0029, 0.855], ["O", 0.5057, 0.9913, 0.8042], ["Sn", 0.806, 0.0639, 0.8347], ["O", 0.1624, 0.1674, 0.8894], ["N", 0.9038, 0.9222, 0.9126], ["O", 0.0134, 0.0093, 0.6276], ["O", 0.6386, 0.9699, 0.9145], ["Hf", 0.2335, 0.646, 0.8737], ["Sn", 0.7901, 0.7337, 0.8226], ["N", 0.727, 0.205, 0.692], ["N", 0.3285, 0.1621, 0.9612], ["O", 0.289, 0.6982, 0.7392], ["O", 0.8312, 0.6929, 0.9603], ["O", 0.8382, 0.6539, 0.6259], ["O", 0.9817, 0.0098, 0.964], ["N", 0.8133, 0.4853, 0.6714], ["O", 0.3215, 0.2615, 0.738], ["N", 0.0589, 0.5467, 0.9053], ["Hf", 0.4868, 0.8128, 0.8254], ["O", 0.0629, 0.6052, 0.8504], ["O", 0.1525, 0.9173, 0.7345], ["N", 0.9827, 0.4746, 0.6286], ["O", 0.3274, 0.6594, 0.6262], ["Sn", 0.4854, 0.1401, 0.9453], ["N", 0.2853, 0.5629, 0.6871], ["O", 0.4949, 0.1776, 0.8496], ["O", 0.7167, 0.819, 0.6182], ["O", 0.783, 0.4591, 0.8509], ["Sn", 0.7638, 0.5355, 0.7705], ["Sn", 0.1911, 0.5934, 0.7744], ["Sn", 0.2765, 0.2056, 0.7795], ["O", 0.063, 0.8075, 0.8998], ["O", 0.5207, 0.9695, 0.6243], ["Sn", 0.809, 0.4141, 0.7106], ["O", 0.4676, 0.3944, 0.857], ["Sn", 0.7549, 0.7726, 0.7193], ["O", 0.9191, 0.2315, 0.9101], ["O", 0.0194, 0.2648, 0.6917], ["N", 0.5088, 0.5076, 0.9618], ["N", 0.6231, 0.3135, 0.6294], ["O", 0.9519, 0.067, 0.8583], ["N", 0.4548, 0.1127, 0.9041], ["O", 0.8706, 0.2201, 0.7447], ["N", 0.0156, 0.5435, 0.7227], ["O", 0.8472, 0.7397, 0.7525], ["O", 0.479, 0.2313, 0.6969], ["Sn", 0.0262, 0.9494, 0.8774], ["O", 0.0383, 0.4233, 0.7955], ["Sn", 0.6679, 0.565, 0.9343], ["Sn", 0.9981, 0.6441, 0.6479], ["N", 0.7775, 0.4879, 0.9131], ["Sn", 0.5967, 0.3716, 0.8281], ["Hf", 0.3637, 0.1989, 0.8795], ["O", 0.8686, 0.187, 0.6271], ["Sn", 0.3569, 0.5194, 0.6503], ["N", 0.3824, 0.8709, 0.6972], ["Hf", 0.4392, 0.2367, 0.6533], ["Sn", 0.7125, 0.8517, 0.6563], ["Sn", 0.1257, 0.4456, 0.7126], ["Hf", 0.3748, 0.8482, 0.6487], ["O", 0.1879, 0.3458, 0.6296], ["O", 0.6693, 0.3123, 0.9593], ["N", 0.3519, 0.7748, 0.9075], ["N", 0.1795, 0.8198, 0.6266], ["Sn", 0.333, 0.3371, 0.9477], ["O", 0.3531, 0.8586, 0.8508], ["O", 0.4224, 0.6693, 0.8575], ["Sn", 0.0324, 0.1755, 0.6516], ["N", 0.753, 0.7223, 0.6785], ["O", 0.683, 0.8374, 0.8261], ["O", 0.6753, 0.8591, 0.9607], ["Sn", 0.878, 0.3808, 0.9325], ["Hf", 0.0479, 0.2645, 0.8787], ["Sn", 0.4445, 0.5287, 0.8815], ["O", 0.0128, 0.5089, 0.9618], ["O", 0.8345, 0.1839, 0.9602], ["Sn", 0.1336, 0.0785, 0.7174], ["O", 0.1682, 0.3391, 0.9609], ["N", 0.8217, 0.1047, 0.7941], ["Sn", 0.8276, 0.1013, 0.7095], ["O", 0.5451, 0.1002, 0.7471], ["O", 0.3003, 0.1533, 0.6234], ["O", 0.5393, 0.6199, 0.7267], ["O", 0.4394, 0.2329, 0.8026], ["O", 0.8383, 0.0398, 0.6696], ["Hf", 0.3556, 0.0249, 0.824], ["Sn", 0.1661, 0.7631, 0.7127], ["Sn", 0.4885, 0.4094, 0.7157], ["O", 0.2204, 0.024, 0.8554], ["O", 0.2309, 0.0064, 0.7917], ["Sn", 0.5153, 0.0782, 0.7058]]}, "definitions": "The barrier for holes is the channel's valence edge less the insulator's, and that for electrons is the insulator's conduction edge less the channel's. By our own rule, the glass's valence edge passes over one filled level for every 20 anions, which in oxides usually puts it 0.2 to 0.7 eV under the highest, and with nitrogen can put it further. Its conduction edge passes over up to as many empty levels that are spread over fewer than ten atoms.", "notes_on_the_results": {"known_limit": "Against 12 measured cases on GaN and SiC, ten of this method's conduction edges were within about 0.8 eV, as often high as low. MgO's was about 3 eV too low, and that of an oxide of Al and Ti 1.5 eV too high. So a change in the barrier for electrons between insulators was no better than predicting none. "}, "run_times": ["r²SCAN and HSE06 on the channel's crystal (4 atoms): 11 s on 16 vCPUs (Intel Xeon).", "melt, quench and vibrations of the glass with PET-MAD, 6 runs (110 atoms): 2,010 to 2,147 s each on 4 vCPUs (AMD EPYC).", "r²SCAN relaxation of the glass in the DFT code, 6 runs (110 atoms): 217 to 1,774 s each on 16 vCPUs (AMD EPYC, Intel Xeon).", "levels of the glass in the DFT code, once with HSE06 and twice with dielectric-dependent PBE0, 6 runs (110 atoms): 431 to 950 s each on 16 vCPUs (AMD EPYC, Intel Xeon).", "melt and quench of the insulator on the channel with PET-MAD, 10 runs (299 atoms): 1,138 to 5,496 s each on 16 vCPUs (AMD EPYC, Intel Xeon).", "r²SCAN relaxation of the stack in the DFT code, 10 runs (389 atoms): 470 to 986 s each on 16 vCPUs (AMD EPYC, Intel Xeon)."]}